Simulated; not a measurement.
{"series": "A free film of a compound in the phase polar orthorhombic (Pca2₁) with (001) faces, 6 layers of cations thick, at its crystal's own lattice, with 1 × (Cl⁻ added on the polarisation's positive face and H⁺ added on its negative one) in the cell", "what_changes": "the compound", "about": "These values are gathered from the members' own records, and the series may have further members that aren't given here. A pair of members is compared in the methods that have both. The methods disagree on it if two put it in opposite orders, each by more than any stated margin, and it's otherwise too close to tell if one is within that margin. Signs are counted likewise. A percentage is null where the mean size is within the margin. Agreement between methods doesn't show that they're right.", "quantities": [{"quantity": "the mean surface energy of its two faces, against free HCl at 0 K, in J/m²", "methods_and_checks": ["Single points, in VASP unless another code is named, on r²SCAN+rVV10 structures that the learned potential PET-MAD searched, at 0 K with static nuclei. One-shot HSE06 is HSE06's energy and levels on r²SCAN+rVV10's orbitals, without self-consistency. It hasn't been checked against measurements. A search with twice the effort, from another seed, found a lower form, by over 0.02 J/m², in 3 of 34 films with an ending or moved ions that keep their phase. The largest gain was 0.09 J/m², or 8% of their mean surface energy. The records give the forms so found, but a film with no such start may have missed as much."], "members": [{"member": "HfO2", "r²SCAN+rVV10": 1.455, "r²SCAN": 1.274, "PBEsol": 1.185, "LDA": 1.295, "one-shot HSE06": 1.175, "HSE06": 1.171}, {"member": "ZrO2", "r²SCAN+rVV10": 1.286, "r²SCAN": 1.122, "PBEsol": 1.05, "LDA": 1.161, "one-shot HSE06": 1.051, "HSE06": 1.05}, {"member": "Hf0.5Zr0.5O2", "r²SCAN+rVV10": 1.357, "r²SCAN": 1.184, "PBEsol": 1.108, "LDA": 1.22, "one-shot HSE06": 1.101, "HSE06": 1.099}], "agreement": {"margin": 0.02, "all methods": {"on_each_member's_sign": {"agree": 3, "disagree": 0}, "on_each_pair's_order": {"agree": 3, "disagree": 0}}, "r²SCAN against r²SCAN+rVV10": {"on_each_member's_sign": {"agree": 3, "disagree": 0}, "on_each_pair's_order": {"agree": 3, "disagree": 0}, "mean_difference": -0.173, "mean_absolute_difference_as_percent_of_the_mean_size": 12.6, "mean_absolute_difference_in_changes_between_members_as_percent_of_their_mean_size": 10.1}, "PBEsol against r²SCAN+rVV10": {"on_each_member's_sign": {"agree": 3, "disagree": 0}, "on_each_pair's_order": {"agree": 3, "disagree": 0}, "mean_difference": -0.252, "mean_absolute_difference_as_percent_of_the_mean_size": 18.4, "mean_absolute_difference_in_changes_between_members_as_percent_of_their_mean_size": 20.1}, "LDA against r²SCAN+rVV10": {"on_each_member's_sign": {"agree": 3, "disagree": 0}, "on_each_pair's_order": {"agree": 3, "disagree": 0}, "mean_difference": -0.141, "mean_absolute_difference_as_percent_of_the_mean_size": 10.3, "mean_absolute_difference_in_changes_between_members_as_percent_of_their_mean_size": 20.7}, "one-shot HSE06 against r²SCAN+rVV10": {"on_each_member's_sign": {"agree": 3, "disagree": 0}, "on_each_pair's_order": {"agree": 3, "disagree": 0}, "mean_difference": -0.257, "mean_absolute_difference_as_percent_of_the_mean_size": 18.8, "mean_absolute_difference_in_changes_between_members_as_percent_of_their_mean_size": 26.6}, "HSE06 against r²SCAN+rVV10": {"on_each_member's_sign": {"agree": 3, "disagree": 0}, "on_each_pair's_order": {"agree": 3, "disagree": 0}, "mean_difference": -0.259, "mean_absolute_difference_as_percent_of_the_mean_size": 19.0, "mean_absolute_difference_in_changes_between_members_as_percent_of_their_mean_size": 28.4}}}, {"quantity": "the film's energy over the compound's usual crystal, against free HCl at 0 K, in meV per cation", "methods_and_checks": ["Single points, in VASP unless another code is named, on r²SCAN+rVV10 structures that the learned potential PET-MAD searched, at 0 K with static nuclei. One-shot HSE06 is HSE06's energy and levels on r²SCAN+rVV10's orbitals, without self-consistency. It hasn't been checked against measurements. A search with twice the effort, from another seed, found a lower form, by over 0.02 J/m², in 3 of 34 films with an ending or moved ions that keep their phase. The largest gain was 0.09 J/m², or 8% of their mean surface energy. The records give the forms so found, but a film with no such start may have missed as much."], "members": [{"member": "HfO2", "r²SCAN+rVV10": 441.4, "r²SCAN": 408.8, "PBEsol": 383.0, "LDA": 401.4, "one-shot HSE06": 392.1, "HSE06": 391.5}, {"member": "ZrO2", "r²SCAN+rVV10": 391.9, "r²SCAN": 361.4, "PBEsol": 344.0, "LDA": 362.4, "one-shot HSE06": 354.3, "HSE06": 354.4}, {"member": "Hf0.5Zr0.5O2", "r²SCAN+rVV10": 412.6, "r²SCAN": 381.0, "PBEsol": 360.5, "LDA": 379.6, "one-shot HSE06": 369.7, "HSE06": 369.3}], "agreement": {"margin": 3.0, "all methods": {"on_each_member's_sign": {"agree": 3, "disagree": 0}, "on_each_pair's_order": {"agree": 3, "disagree": 0}}, "r²SCAN against r²SCAN+rVV10": {"on_each_member's_sign": {"agree": 3, "disagree": 0}, "on_each_pair's_order": {"agree": 3, "disagree": 0}, "mean_difference": -31.6, "mean_absolute_difference_as_percent_of_the_mean_size": 7.6, "mean_absolute_difference_in_changes_between_members_as_percent_of_their_mean_size": 4.2}, "PBEsol against r²SCAN+rVV10": {"on_each_member's_sign": {"agree": 3, "disagree": 0}, "on_each_pair's_order": {"agree": 3, "disagree": 0}, "mean_difference": -52.8, "mean_absolute_difference_as_percent_of_the_mean_size": 12.7, "mean_absolute_difference_in_changes_between_members_as_percent_of_their_mean_size": 21.2}, "LDA against r²SCAN+rVV10": {"on_each_member's_sign": {"agree": 3, "disagree": 0}, "on_each_pair's_order": {"agree": 3, "disagree": 0}, "mean_difference": -34.2, "mean_absolute_difference_as_percent_of_the_mean_size": 8.2, "mean_absolute_difference_in_changes_between_members_as_percent_of_their_mean_size": 21.2}, "one-shot HSE06 against r²SCAN+rVV10": {"on_each_member's_sign": {"agree": 3, "disagree": 0}, "on_each_pair's_order": {"agree": 3, "disagree": 0}, "mean_difference": -43.3, "mean_absolute_difference_as_percent_of_the_mean_size": 10.4, "mean_absolute_difference_in_changes_between_members_as_percent_of_their_mean_size": 23.6}, "HSE06 against r²SCAN+rVV10": {"on_each_member's_sign": {"agree": 3, "disagree": 0}, "on_each_pair's_order": {"agree": 3, "disagree": 0}, "mean_difference": -43.6, "mean_absolute_difference_as_percent_of_the_mean_size": 10.5, "mean_absolute_difference_in_changes_between_members_as_percent_of_their_mean_size": 25.1}}}, {"quantity": "the film's gap, in eV", "methods_and_checks": ["Single points, in VASP unless another code is named, on r²SCAN+rVV10 structures that the learned potential PET-MAD searched, at 0 K with static nuclei. One-shot HSE06 is HSE06's energy and levels on r²SCAN+rVV10's orbitals, without self-consistency. The crystals' ionisation energies in HSE06, one-shot or self-consistent, against 9 from photoemission on oxides and GaN: 7% off on average (our mark is 10%), and 3 are too large in size; the changes between them are 71% off (mark 50%), and 24 of 27 go the right way. This missed our marks. A search with twice the effort, from another seed, found a lower form, by over 0.02 J/m², in 3 of 34 films with an ending or moved ions that keep their phase. The largest gain was 0.09 J/m², or 8% of their mean surface energy. The records give the forms so found, but a film with no such start may have missed as much. With hydrogen on the faces, the levels depend on which of several nearly tied arrangements is lowest. In 33 of our first 94 watered films with several forms, those within 0.1 eV of each other differed by over 0.5 eV in the vacuum's step, and by up to 1.9 eV, or 30% of an ionisation energy. One-shot gaps are wider than self-consistent ones by 10% in TiO2, 32% in CeO2, and within 5% of them in our other compounds that had both."], "members": [{"member": "HfO2", "r²SCAN+rVV10": 3.72, "one-shot HSE06": 4.99, "HSE06": 4.95}, {"member": "ZrO2", "r²SCAN+rVV10": 3.3, "one-shot HSE06": 4.53, "HSE06": 4.47}, {"member": "Hf0.5Zr0.5O2", "r²SCAN+rVV10": 3.45, "one-shot HSE06": 4.7, "HSE06": 4.65}], "agreement": {"margin": 0.05, "all methods": {"on_each_member's_sign": {"agree": 3, "disagree": 0}, "on_each_pair's_order": {"agree": 3, "disagree": 0}}, "one-shot HSE06 against r²SCAN+rVV10": {"on_each_member's_sign": {"agree": 3, "disagree": 0}, "on_each_pair's_order": {"agree": 3, "disagree": 0}, "mean_difference": 1.25, "mean_absolute_difference_as_percent_of_the_mean_size": 35.8, "mean_absolute_difference_in_changes_between_members_as_percent_of_their_mean_size": 9.5}, "HSE06 against r²SCAN+rVV10": {"on_each_member's_sign": {"agree": 3, "disagree": 0}, "on_each_pair's_order": {"agree": 3, "disagree": 0}, "mean_difference": 1.2, "mean_absolute_difference_as_percent_of_the_mean_size": 34.4, "mean_absolute_difference_in_changes_between_members_as_percent_of_their_mean_size": 14.3}}}, {"quantity": "the crystal's ionisation energy through the film's faces, as their mean, in eV", "methods_and_checks": ["Single points, in VASP unless another code is named, on r²SCAN+rVV10 structures that the learned potential PET-MAD searched, at 0 K with static nuclei. One-shot HSE06 is HSE06's energy and levels on r²SCAN+rVV10's orbitals, without self-consistency. The crystals' ionisation energies in HSE06, one-shot or self-consistent, against 9 from photoemission on oxides and GaN: 7% off on average (our mark is 10%), and 3 are too large in size; the changes between them are 71% off (mark 50%), and 24 of 27 go the right way. This missed our marks. A search with twice the effort, from another seed, found a lower form, by over 0.02 J/m², in 3 of 34 films with an ending or moved ions that keep their phase. The largest gain was 0.09 J/m², or 8% of their mean surface energy. The records give the forms so found, but a film with no such start may have missed as much. With hydrogen on the faces, the levels depend on which of several nearly tied arrangements is lowest. In 33 of our first 94 watered films with several forms, those within 0.1 eV of each other differed by over 0.5 eV in the vacuum's step, and by up to 1.9 eV, or 30% of an ionisation energy. One-shot gaps are wider than self-consistent ones by 10% in TiO2, 32% in CeO2, and within 5% of them in our other compounds that had both."], "members": [{"member": "HfO2", "r²SCAN+rVV10": 7.08, "one-shot HSE06": 7.84, "HSE06": 7.8}, {"member": "ZrO2", "r²SCAN+rVV10": 7.02, "one-shot HSE06": 7.76, "HSE06": 7.72}, {"member": "Hf0.5Zr0.5O2", "r²SCAN+rVV10": 6.99, "one-shot HSE06": 7.74, "HSE06": 7.69}], "agreement": {"margin": 0.05, "all methods": {"on_each_member's_sign": {"agree": 3, "disagree": 0}, "on_each_pair's_order": {"agree": 2, "disagree": 0, "too_close_to_tell": 1}}, "one-shot HSE06 against r²SCAN+rVV10": {"on_each_member's_sign": {"agree": 3, "disagree": 0}, "on_each_pair's_order": {"agree": 2, "disagree": 0, "too_close_to_tell": 1}, "mean_difference": 0.75, "mean_absolute_difference_as_percent_of_the_mean_size": 10.7, "mean_absolute_difference_in_changes_between_members_as_percent_of_their_mean_size": 22.2}, "HSE06 against r²SCAN+rVV10": {"on_each_member's_sign": {"agree": 3, "disagree": 0}, "on_each_pair's_order": {"agree": 2, "disagree": 0, "too_close_to_tell": 1}, "mean_difference": 0.707, "mean_absolute_difference_as_percent_of_the_mean_size": 10.1, "mean_absolute_difference_in_changes_between_members_as_percent_of_their_mean_size": 22.2}}}, {"quantity": "the mean surface stress, in N/m", "methods_and_checks": ["Single points, in VASP unless another code is named, on r²SCAN+rVV10 structures that the learned potential PET-MAD searched, at 0 K with static nuclei. One-shot HSE06 is HSE06's energy and levels on r²SCAN+rVV10's orbitals, without self-consistency. It hasn't been checked against measurements. A search with twice the effort, from another seed, found a lower form, by over 0.02 J/m², in 3 of 34 films with an ending or moved ions that keep their phase. The largest gain was 0.09 J/m², or 8% of their mean surface energy. The records give the forms so found, but a film with no such start may have missed as much."], "members": [{"member": "HfO2", "r²SCAN+rVV10": -0.39}, {"member": "ZrO2", "r²SCAN+rVV10": -0.29}, {"member": "Hf0.5Zr0.5O2", "r²SCAN+rVV10": -0.35}]}, {"quantity": "the vacuum's level beside the polarisation's negative face, over that beside its positive one, in eV", "methods_and_checks": ["Single points, in VASP unless another code is named, on r²SCAN+rVV10 structures that the learned potential PET-MAD searched, at 0 K with static nuclei. One-shot HSE06 is HSE06's energy and levels on r²SCAN+rVV10's orbitals, without self-consistency. It hasn't been checked against measurements. A search with twice the effort, from another seed, found a lower form, by over 0.02 J/m², in 3 of 34 films with an ending or moved ions that keep their phase. The largest gain was 0.09 J/m², or 8% of their mean surface energy. The records give the forms so found, but a film with no such start may have missed as much. With hydrogen on the faces, the levels depend on which of several nearly tied arrangements is lowest. In 33 of our first 94 watered films with several forms, those within 0.1 eV of each other differed by over 0.5 eV in the vacuum's step, and by up to 1.9 eV, or 30% of an ionisation energy."], "members": [{"member": "HfO2", "r²SCAN+rVV10": -0.38, "r²SCAN": -0.4, "PBEsol": -0.39, "LDA": -0.35}, {"member": "ZrO2", "r²SCAN+rVV10": -0.3, "r²SCAN": -0.31, "PBEsol": -0.31, "LDA": -0.27}, {"member": "Hf0.5Zr0.5O2", "r²SCAN+rVV10": -0.4, "r²SCAN": -0.42, "PBEsol": -0.41, "LDA": -0.38}], "agreement": {"margin": 0.05, "all methods": {"on_each_member's_sign": {"agree": 3, "disagree": 0}, "on_each_pair's_order": {"agree": 2, "disagree": 0, "too_close_to_tell": 1}}, "r²SCAN against r²SCAN+rVV10": {"on_each_member's_sign": {"agree": 3, "disagree": 0}, "on_each_pair's_order": {"agree": 2, "disagree": 0, "too_close_to_tell": 1}, "mean_difference": -0.0167, "mean_absolute_difference_as_percent_of_the_mean_size": 4.6, "mean_absolute_difference_in_changes_between_members_as_percent_of_their_mean_size": 10.0}, "PBEsol against r²SCAN+rVV10": {"on_each_member's_sign": {"agree": 3, "disagree": 0}, "on_each_pair's_order": {"agree": 2, "disagree": 0, "too_close_to_tell": 1}, "mean_difference": -0.01, "mean_absolute_difference_as_percent_of_the_mean_size": 2.8, "mean_absolute_difference_in_changes_between_members_as_percent_of_their_mean_size": 0.0}, "LDA against r²SCAN+rVV10": {"on_each_member's_sign": {"agree": 3, "disagree": 0}, "on_each_pair's_order": {"agree": 2, "disagree": 0, "too_close_to_tell": 1}, "mean_difference": 0.0267, "mean_absolute_difference_as_percent_of_the_mean_size": 7.4, "mean_absolute_difference_in_changes_between_members_as_percent_of_their_mean_size": 10.0}}}, {"quantity": "the polar shift in the film's middle, as a percentage of the crystal's", "methods_and_checks": ["Single points, in VASP unless another code is named, on r²SCAN+rVV10 structures that the learned potential PET-MAD searched, at 0 K with static nuclei. One-shot HSE06 is HSE06's energy and levels on r²SCAN+rVV10's orbitals, without self-consistency. It hasn't been checked against measurements. A search with twice the effort, from another seed, found a lower form, by over 0.02 J/m², in 3 of 34 films with an ending or moved ions that keep their phase. The largest gain was 0.09 J/m², or 8% of their mean surface energy. The records give the forms so found, but a film with no such start may have missed as much. With hydrogen on the faces, the levels depend on which of several nearly tied arrangements is lowest. In 33 of our first 94 watered films with several forms, those within 0.1 eV of each other differed by over 0.5 eV in the vacuum's step, and by up to 1.9 eV, or 30% of an ionisation energy."], "members": [{"member": "HfO2", "r²SCAN+rVV10": 111.0}, {"member": "ZrO2", "r²SCAN+rVV10": 112.0}, {"member": "Hf0.5Zr0.5O2", "r²SCAN+rVV10": 112.0}]}]}